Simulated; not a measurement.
{"formula": "NaFe2Mo3O12", "space_group": "P-1", "property": "magnetic ordering temperature, exchange couplings and magnons", "method": {"name": "r²SCAN+U (U = 2.5 eV on Fe and 2.7 eV on Mo) fit to collinear orders' energies, with a classical Monte Carlo", "program": "The DFT code and UppASD 6.0.2", "known_error": "On oxides and fluorides with a U it was mostly too low, and came within a quarter of the measured ordering temperature for 7 of 9 in our first test but only 1 of 11 in a second, where it gave 0.1 to 2 times the measured one, and it was far too high for a ferromagnetic iodide."}, "notes": ["These values belong to the calculated collinear order, which may well not be the real one, and another order would have others.", "The couplings are from the energies of collinear orders, with the relaxed crystal held. 26 runs were made, in cells of up to 72 atoms. The k-meshes have 24 to 48 points.", "The model leaves out anisotropy, which can hold a collinear order against a small gain.", "The Curie–Weiss temperature is much rougher than an ordering temperature, and can have the wrong sign where couplings compete.", "A coupling's neighbours are the number of such pairs that an atom of its first site has, on average.", "With a U the couplings and magnons may still be too strong. Classical spins order too low, which can hide that in the temperature.", "An element's sites are numbered as they come in the structure.", "The remaining notes are on the crystal's structure and ground state.", "In our tests on oxides, the gap in r²SCAN with a U missed measured ones by 0.5 eV on average, and was about as often too wide as too narrow.", "r²SCAN+U can choose the wrong magnetic order, or give one to a crystal that really has none."], "caution": "Some of these results are doubtful; see the notes after them.", "structure": {"cell": {"a": 6.914, "b": 7.022, "c": 11.153, "alpha": 79.75, "beta": 84.14, "gamma": 80.85}, "sites": [["Na", "2i", 0.1566, 0.4241, 0.145], ["Fe", "2i", 0.1877, 0.8291, 0.4918], ["Fe", "2i", 0.2288, 0.22, 0.8845], ["Mo", "2i", 0.2427, 0.901, 0.1474], ["Mo", "2i", 0.275, 0.2949, 0.5454], ["Mo", "2i", 0.2939, 0.7123, 0.8161], ["O", "2i", 0.0654, 0.7509, 0.1283], ["O", "2i", 0.1172, 0.1357, 0.5095], ["O", "2i", 0.1659, 0.7622, 0.6844], ["O", "2i", 0.1855, 0.1462, 0.0681], ["O", "2i", 0.1972, 0.5046, 0.9113], ["O", "2i", 0.2097, 0.5336, 0.4709], ["O", "2i", 0.2301, 0.9151, 0.3009], ["O", "2i", 0.2572, 0.2924, 0.7063], ["O", "2i", 0.255, 0.9293, 0.8863], ["O", "2i", 0.4583, 0.3485, 0.2205], ["O", "2i", 0.4826, 0.7918, 0.5], ["O", "2i", 0.4833, 0.7947, 0.1043]], "relaxed_in": "r²SCAN+U (U = 2.5 eV on Fe and 2.7 eV on Mo)", "starting_structure": "a measured one from the Crystallography Open Database"}, "values": {"neel_temperature_K": null, "mean_field_temperature_K": null, "curie_weiss_temperature_K": -0.32, "model_keeps_the_order": false, "magnon_bandwidth_meV": null, "mean_spins_with_what_they_induce_μB": {"Fe1": 4.0, "Fe2": 5.0}, "chief_couplings": [{"pair": "Fe1–Fe1", "distance_Å": 3.26, "neighbours": 1, "spins": "opposed", "J_meV": 1.36}, {"pair": "Fe1–Fe1", "distance_Å": 5.3, "neighbours": 1, "spins": "opposed", "J_meV": -0.22}, {"pair": "Fe1–Fe1", "distance_Å": 5.62, "neighbours": 1, "spins": "opposed", "J_meV": -0.25}, {"pair": "Fe1–Fe1", "distance_Å": 5.79, "neighbours": 1, "spins": "opposed", "J_meV": -0.22}, {"pair": "Fe1–Fe1", "distance_Å": 7.02, "neighbours": 2, "spins": "parallel", "J_meV": -0.16}, {"pair": "Fe2–Fe2", "distance_Å": 4.98, "neighbours": 1, "spins": "opposed", "J_meV": -2.19}, {"pair": "Fe2–Fe2", "distance_Å": 5.07, "neighbours": 1, "spins": "opposed", "J_meV": -2.09}, {"pair": "Fe2–Fe2", "distance_Å": 6.91, "neighbours": 2, "spins": "parallel", "J_meV": -0.6}, {"pair": "Fe1–Fe2", "distance_Å": 5.41, "neighbours": 1, "spins": "opposed", "J_meV": -0.1}, {"pair": "Fe1–Fe2", "distance_Å": 5.54, "neighbours": 1, "spins": "parallel", "J_meV": 0.36}, {"pair": "Fe1–Fe2", "distance_Å": 5.54, "neighbours": 1, "spins": "opposed", "J_meV": -0.15}, {"pair": "Fe1–Fe2", "distance_Å": 5.62, "neighbours": 1, "spins": "parallel", "J_meV": 1.21}, {"pair": "Fe1–Fe2", "distance_Å": 6.84, "neighbours": 1, "spins": "parallel", "J_meV": 1.89}]}, "ground_state": {"method": "r²SCAN+U", "program": "dft", "energy_above_hull_meV_per_atom": 5, "magnetic_order": "antiferromagnetic"}, "notes_on_the_results": {"notes": ["They are fitted to E = −Σ J e·e over pairs of unit vectors, so a positive J favours parallel spins. There are 16 couplings, out to 7.0 Å, which take in those of longer bonds. Of the couplings, 3 are too small to tell from none, and taken as none. The fit has no separate term for one bond within that reach, at 7.02 Å, so its coupling is either missing or taken in by others. The fit misses the energies by 0.04 meV per spin, where those energies span 5.3 meV per spin.", "All of one atom's couplings add up to: Fe1 +2.72, Fe2 +6.79 meV. In such a sum each counts as positive where it favours this order. In the model, parallel spins lie 2.1 meV per spin above this order, with the structure held.", "Cooled in UppASD, the model ends in a spiral or canted state, 0.19 meV per spin below this order. That gain is 7.5% of the cooled state's energy. In that state the Fe1–Fe1 pairs at 3.26 Å that are opposed in this order have a mean cosine of +0.29, and the Fe2–Fe2 pairs at 6.91 Å that are parallel in this order have a mean cosine of +0.13.", "In a classical Monte Carlo (UppASD) the cooled state orders at 8.4 K, against 21 K in mean field. Since that state isn't the collinear order that was calculated, neither of its temperatures is given as a value.", "With the same couplings, quantum spins that all had one S would have mean-field and Curie–Weiss temperatures (S + 1)/S times as large as these classical ones. But the model's moments differ in size, and if the real spins do too, no such factor holds.", "The remaining notes are on the crystal's structure and ground state.", "The crystal's relaxation moved far from the starting structure."]}, "run_times": {"this_property": ["r²SCAN+U single point, 26 runs (spin-polarised): from 70 s to 5.2 min (both of those: 72 atoms, 24 k-points) on 16 vCPUs, summing to 72 min.", "UppASD, classical Heisenberg Monte Carlo temperature scan with the model's ground state (4 spins and 20 couplings per cell, supercells of some thousands of spins): 52 s on 16 vCPUs (Intel Xeon).", "Together these used 19 vCPU-hours."]}}